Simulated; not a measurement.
{"material": "Na(110) on TiSi(210) (FeB structure)", "family": "metal films on silicides and a germanide", "design": {"metal": "Na(110)", "substrate": "TiSi(210)"}, "interface": "Na(110) on TiSi(210) (FeB structure)", "metal_structure": "bcc", "model": "A clean film on a clean face, at 0 K. It is strained to a common cell with at least six of its atoms to a layer, and never to a smaller one or a multiple of that, even where the two lattices match, so it usually meets the face at many different sites. The work of adhesion is the work to part them, or twice the metal's surface energy if that is less. The contact angle follows from it by the Young–Dupré equation.", "method": "r²SCAN+rVV10 with PAW at 450 eV, in the DFT code. The learned potential PET-MAD searched for the face's reconstruction and the film's placing, and DFT relaxed the lowest that it found, with the ceramic's lower half held and the film's outer layers rigid. There is no dipole correction. Each material's crystal and surface energy, and an insulator's band edges, were calculated once beforehand, and aren't among this design's timed runs.", "check_against_measurements": {"summary": "No measurement of wetting was found for these crystals, so the values are unchecked. On insulating oxides and halides, the same method's changes were 0.73 J/m² off, against 0.84 for predicting none.", "properties": {}}, "known_limit": "The work to part is the strained film's, while the metal's surface energy is the unstrained one. The contact angle, the cap on the work of adhesion and any interface energy therefore mix the two, and may be biased where the strain changes the film's area by over 5%, as it does in this cell. The size of that bias wasn't calculated.", "work_of_adhesion_J_per_m2": 0.53, "work_to_part_J_per_m2": 1.04, "work_to_part_before_sides_relax_J_per_m2": 1.1, "work_to_part_by_PET_MAD_J_per_m2": 0.89, "given_back_as_sides_relax_J_per_m2": {"film": 0.04, "ceramic": 0.02}, "contact_angle_degrees": 0, "metal_surface_energy_J_per_m2": 0.26, "ceramic_surface_energy_mean_of_both_faces_J_per_m2": 1.82, "first_layer_above_highest_ceramic_atom_angstrom": 2.25, "first_layer_to_nearest_ceramic_atom": {"Na–Si": {"least_angstrom": 2.91, "mean_angstrom": 3.08, "film_atoms": 11, "film_atoms_near_the_least": 11, "near_means_within_angstrom": 0.35}, "Na–Ti": {"least_angstrom": 3.1, "mean_angstrom": 3.29, "film_atoms": 11, "film_atoms_near_the_least": 9, "near_means_within_angstrom": 0.35}}, "in_the_top_angstrom_of_a_cell_of_the_bare_face": "4 Si and 4 Ti", "area_angstrom2": 145.5, "film_principal_strains": [0.0654, -0.0091], "angle_as_laid_between_film_shortest_in_plane_bond_and_face_shortest_repeat_degrees": 29.2, "k_mesh": [3, 2, 1], "crystals": ["TiSi is indexed in Pnma, with a = 6.490 Å, b = 3.627 Å, c = 4.982 Å, as DFT relaxed it. It started from the Materials Project's entry mp-7092, which PET-MAD relaxed first."], "structure_relaxed_by_PET_MAD": {"cell_angstrom": [[-9.734, 4.982, 0.0], [-9.734, -9.964, 0.0], [0.0, 0.0, 30.553]], "elements": ["Si", "Si", "Si", "Si", "Si", "Si", "Ti", "Ti", "Ti", "Ti", "Ti", "Ti", "Ti", "Ti", "Ti", "Ti", "Ti", "Ti", "Si", "Si", "Si", "Si", "Si", "Si", "Si", "Si", "Si", "Si", "Si", "Si", "Ti", "Ti", "Ti", "Ti", "Ti", "Ti", "Ti", "Ti", "Ti", "Ti", "Ti", "Ti", "Si", "Si", "Si", "Si", "Si", "Si", "Si", "Si", "Si", "Si", "Si", "Si", "Ti", "Ti", "Ti", "Ti", "Ti", "Ti", "Ti", "Ti", "Ti", "Ti", "Ti", "Ti", "Si", "Si", "Si", "Si", "Si", "Si", "Si", "Si", "Si", "Si", "Si", "Si", "Ti", "Ti", "Ti", "Ti", "Ti", "Ti", "Ti", "Ti", "Ti", "Ti", "Ti", "Ti", "Si", "Si", "Si", "Si", "Si", "Si", "Na", "Na", "Na", "Na", "Na", "Na", "Na", "Na", "Na", "Na", "Na", "Na", "Na", "Na", "Na", "Na", "Na", "Na", "Na", "Na", "Na", "Na", "Na", "Na", "Na", "Na", "Na", "Na", "Na", "Na", "Na", "Na", "Na", "Na", "Na", "Na", "Na", "Na", "Na", "Na", "Na", "Na", "Na", "Na"], "positions_angstrom": [[-17.789, -4.233, 5.5], [-8.055, 0.749, 5.5], [-8.055, -4.233, 5.5], [-12.922, -3.242, 5.5], [-12.922, -8.224, 5.5], [-3.188, -3.242, 5.5], [-15.284, -4.381, 5.908], [-5.55, 0.601, 5.908], [-5.55, -4.381, 5.908], [-10.418, -3.094, 5.908], [-10.418, -8.076, 5.908], [-10.418, 1.888, 5.908], [-7.527, -6.827, 6.324], [-7.527, 3.137, 6.324], [-7.527, -1.845, 6.324], [-12.394, -0.648, 6.324], [-12.394, -5.629, 6.324], [-2.659, -0.648, 6.324], [-9.824, -0.666, 6.177], [-9.824, -5.647, 6.177], [-9.824, 4.316, 6.177], [-14.692, -1.827, 6.176], [-14.692, -6.809, 6.176], [-4.957, -1.827, 6.176], [-10.755, -4.307, 8.049], [-10.755, -9.289, 8.049], [-10.755, 0.675, 8.049], [-15.622, -3.167, 8.049], [-5.888, 1.815, 8.049], [-5.888, -3.167, 8.049], [-13.062, -3.128, 8.169], [-13.062, -8.11, 8.169], [-3.328, -3.128, 8.169], [-17.929, -4.345, 8.169], [-8.194, 0.637, 8.169], [-8.194, -4.345, 8.169], [-10.189, -1.851, 8.676], [-10.189, -6.833, 8.676], [-10.189, 3.131, 8.676], [-15.056, -0.64, 8.676], [-15.056, -5.622, 8.676], [-5.322, -0.64, 8.676], [-12.492, -0.722, 8.822], [-12.492, -5.704, 8.822], [-2.758, -0.722, 8.822], [-7.625, -6.751, 8.822], [-7.625, 3.213, 8.822], [-7.625, -1.769, 8.822], [-8.548, -8.236, 10.425], [-8.546, 1.734, 10.442], [-8.548, -3.248, 10.437], [-13.411, -4.222, 10.454], [-3.68, 0.759, 10.439], [-13.413, 0.758, 10.441], [-15.734, -3.114, 10.651], [-5.996, 1.871, 10.644], [-5.996, -3.116, 10.638], [-10.864, -4.362, 10.647], [-10.865, -9.346, 10.642], [-10.863, 0.62, 10.647], [-12.82, -1.833, 11.162], [-12.829, -6.814, 11.167], [-3.088, -1.835, 11.179], [-7.96, -5.644, 11.152], [-17.692, -5.639, 11.179], [-7.96, -0.66, 11.158], [-15.133, -0.676, 11.235], [-15.136, -5.638, 11.237], [-5.4, -0.67, 11.226], [-10.27, -1.83, 11.232], [-10.273, -6.812, 11.212], [-10.268, 3.157, 11.232], [-11.169, -3.159, 13.161], [-11.182, -8.134, 13.112], [-11.179, 1.83, 13.126], [-16.048, -4.308, 13.144], [-6.313, 0.657, 13.097], [-6.327, -4.318, 13.069], [-8.619, -8.131, 12.908], [-8.618, 1.832, 12.958], [-8.615, -3.157, 12.947], [-13.482, -4.314, 12.988], [-3.752, 0.655, 12.948], [-13.496, 0.672, 12.952], [-15.45, -1.879, 13.41], [-15.458, -6.89, 13.35], [-5.708, -1.9, 13.362], [-10.563, -0.594, 13.36], [-10.58, -5.595, 13.335], [-0.842, -0.582, 13.355], [-12.929, -1.696, 13.83], [-12.964, -6.705, 13.855], [-3.198, -1.712, 13.888], [-8.1, -5.743, 13.842], [-17.812, -5.745, 13.89], [-8.067, -0.775, 13.843], [-10.104, 3.294, 16.199], [-14.666, 3.62, 16.415], [-16.196, 0.445, 16.038], [-18.103, -3.108, 15.977], [-17.025, 6.228, 15.991], [-19.293, 2.697, 16.038], [-21.142, -0.287, 16.293], [-12.402, 6.173, 15.996], [-12.244, 0.688, 15.974], [-23.574, 2.464, 16.465], [-25.024, -0.53, 16.121], [-7.919, 3.985, 19.115], [-12.316, 3.562, 19.192], [-14.188, 0.447, 19.184], [-16.02, -2.746, 19.2], [-14.954, 6.318, 19.11], [-16.878, 3.131, 19.156], [-18.606, -0.035, 19.071], [-20.309, -3.237, 19.159], [-19.478, 5.779, 19.045], [-21.235, 2.663, 19.224], [-23.046, -0.467, 19.283], [-10.171, 3.809, 22.076], [-14.596, 3.356, 22.076], [-16.366, 0.186, 22.076], [-18.136, -2.984, 22.076], [-17.251, 6.074, 22.076], [-19.021, 2.903, 22.076], [-20.791, -0.267, 22.076], [-12.826, 6.526, 22.076], [-11.941, 0.639, 22.076], [-23.445, 2.45, 22.076], [-25.215, -0.72, 22.076], [-7.959, 4.036, 25.053], [-12.384, 3.583, 25.053], [-14.154, 0.412, 25.053], [-15.924, -2.758, 25.053], [-15.038, 6.3, 25.053], [-16.808, 3.13, 25.053], [-18.578, -0.04, 25.053], [-20.348, -3.211, 25.053], [-19.463, 5.847, 25.053], [-21.233, 2.677, 25.053], [-23.003, -0.493, 25.053]]}, "structure_relaxed_by_DFT": {"cell_angstrom": [[-9.734, 4.982, 0.0], [-9.734, -9.964, 0.0], [0.0, 0.0, 30.553]], "elements": ["Si", "Si", "Si", "Si", "Si", "Si", "Ti", "Ti", "Ti", "Ti", "Ti", "Ti", "Ti", "Ti", "Ti", "Ti", "Ti", "Ti", "Si", "Si", "Si", "Si", "Si", "Si", "Si", "Si", "Si", "Si", "Si", "Si", "Ti", "Ti", "Ti", "Ti", "Ti", "Ti", "Ti", "Ti", "Ti", "Ti", "Ti", "Ti", "Si", "Si", "Si", "Si", "Si", "Si", "Si", "Si", "Si", "Si", "Si", "Si", "Ti", "Ti", "Ti", "Ti", "Ti", "Ti", "Ti", "Ti", "Ti", "Ti", "Ti", "Ti", "Si", "Si", "Si", "Si", "Si", "Si", "Si", "Si", "Si", "Si", "Si", "Si", "Ti", "Ti", "Ti", "Ti", "Ti", "Ti", "Ti", "Ti", "Ti", "Ti", "Ti", "Ti", "Si", "Si", "Si", "Si", "Si", "Si", "Na", "Na", "Na", "Na", "Na", "Na", "Na", "Na", "Na", "Na", "Na", "Na", "Na", "Na", "Na", "Na", "Na", "Na", "Na", "Na", "Na", "Na", "Na", "Na", "Na", "Na", "Na", "Na", "Na", "Na", "Na", "Na", "Na", "Na", "Na", "Na", "Na", "Na", "Na", "Na", "Na", "Na", "Na", "Na"], "positions_angstrom": [[-17.789, -4.233, 5.5], [-8.055, 0.749, 5.5], [-8.055, -4.233, 5.5], [-12.922, -3.242, 5.5], [-12.922, -8.224, 5.5], [-3.188, -3.242, 5.5], [-15.284, -4.381, 5.908], [-5.55, 0.601, 5.908], [-5.55, -4.381, 5.908], [-10.418, -3.094, 5.908], [-10.418, -8.076, 5.908], [-10.418, 1.888, 5.908], [-7.527, -6.827, 6.324], [-7.527, 3.137, 6.324], [-7.527, -1.845, 6.324], [-12.394, -0.648, 6.324], [-12.394, -5.629, 6.324], [-2.659, -0.648, 6.324], [-9.824, -0.666, 6.177], [-9.824, -5.647, 6.177], [-9.824, 4.316, 6.177], [-14.692, -1.827, 6.176], [-14.692, -6.809, 6.176], [-4.957, -1.827, 6.176], [-10.755, -4.307, 8.049], [-10.755, -9.289, 8.049], [-10.755, 0.675, 8.049], [-15.622, -3.167, 8.049], [-5.888, 1.815, 8.049], [-5.888, -3.167, 8.049], [-13.062, -3.128, 8.169], [-13.062, -8.11, 8.169], [-3.328, -3.128, 8.169], [-17.929, -4.345, 8.169], [-8.194, 0.637, 8.169], [-8.194, -4.345, 8.169], [-10.189, -1.851, 8.676], [-10.189, -6.833, 8.676], [-10.189, 3.131, 8.676], [-15.056, -0.64, 8.676], [-15.056, -5.622, 8.676], [-5.322, -0.64, 8.676], [-12.492, -0.722, 8.822], [-12.492, -5.704, 8.822], [-2.758, -0.722, 8.822], [-7.625, -6.751, 8.822], [-7.625, 3.213, 8.822], [-7.625, -1.769, 8.822], [-8.576, -8.223, 10.415], [-8.576, 1.746, 10.433], [-8.578, -3.237, 10.427], [-13.44, -4.237, 10.445], [-3.711, 0.742, 10.43], [-13.444, 0.741, 10.432], [-15.756, -3.117, 10.651], [-6.02, 1.866, 10.645], [-6.021, -3.122, 10.642], [-10.889, -4.36, 10.653], [-10.89, -9.345, 10.643], [-10.888, 0.62, 10.651], [-12.866, -1.846, 11.129], [-12.874, -6.828, 11.132], [-3.134, -1.848, 11.14], [-8.001, -5.635, 11.122], [-17.736, -5.629, 11.143], [-8.003, -0.65, 11.122], [-15.169, -0.678, 11.236], [-15.173, -5.639, 11.23], [-5.438, -0.675, 11.223], [-10.308, -1.836, 11.231], [-10.309, -6.817, 11.209], [-10.306, 3.149, 11.228], [-11.232, -3.152, 13.134], [-11.255, -8.126, 13.066], [-11.246, 1.841, 13.102], [-16.114, -4.325, 13.103], [-6.386, 0.642, 13.058], [-6.393, -4.328, 13.041], [-8.692, -8.157, 12.898], [-8.69, 1.815, 12.947], [-8.688, -3.175, 12.935], [-13.55, -4.301, 12.976], [-3.832, 0.672, 12.937], [-13.568, 0.688, 12.939], [-15.503, -1.888, 13.398], [-15.512, -6.899, 13.323], [-5.767, -1.9, 13.355], [-10.623, -0.592, 13.346], [-10.63, -5.597, 13.32], [-0.897, -0.579, 13.333], [-12.987, -1.682, 13.8], [-13.017, -6.688, 13.831], [-3.256, -1.694, 13.854], [-8.15, -5.773, 13.808], [-17.867, -5.765, 13.863], [-8.132, -0.795, 13.8], [-10.006, 3.25, 16.16], [-14.522, 3.58, 16.429], [-16.226, 0.456, 16.003], [-18.134, -3.03, 15.976], [-16.96, 6.141, 15.952], [-19.285, 2.726, 16.036], [-21.237, -0.256, 16.286], [-12.329, 6.178, 15.943], [-12.31, 0.73, 15.935], [-23.537, 2.601, 16.502], [-25.063, -0.417, 16.037], [-7.917, 3.982, 19.13], [-12.272, 3.562, 19.192], [-14.178, 0.45, 19.183], [-16.013, -2.744, 19.196], [-14.947, 6.32, 19.088], [-16.848, 3.147, 19.143], [-18.607, -0.038, 19.052], [-20.325, -3.223, 19.153], [-19.492, 5.764, 19.028], [-21.208, 2.647, 19.235], [-23.076, -0.455, 19.273], [-10.175, 3.808, 22.04], [-14.599, 3.356, 22.04], [-16.369, 0.185, 22.04], [-18.139, -2.985, 22.04], [-17.254, 6.073, 22.04], [-19.024, 2.903, 22.04], [-20.794, -0.268, 22.04], [-12.829, 6.526, 22.04], [-11.944, 0.638, 22.04], [-23.449, 2.45, 22.04], [-25.218, -0.72, 22.04], [-7.962, 4.035, 25.016], [-12.387, 3.582, 25.016], [-14.157, 0.412, 25.016], [-15.927, -2.758, 25.016], [-15.042, 6.299, 25.016], [-16.812, 3.129, 25.016], [-18.582, -0.041, 25.016], [-20.351, -3.211, 25.016], [-19.466, 5.846, 25.016], [-21.236, 2.676, 25.016], [-23.006, -0.494, 25.016]]}, "work_of_adhesion_is_capped": "The calculated work to part is larger than the metal's own work of cohesion, so the work of adhesion is the latter. The work to part is the interface's, and a margin of under about 0.1 J/m² doesn't settle which would break first.", "run_times": ["search of a film's placings with PET-MAD (140 atoms): 82 s on 16 vCPUs (AMD EPYC).", "r²SCAN+rVV10 relaxation of a slab, 5 runs (44 to 140 atoms): 48 to 231 s each on 16 vCPUs (AMD EPYC, Intel Xeon)."]}